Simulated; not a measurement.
{"formula": "Cr3GaC", "space_group": "Pm-3m", "property": "magnetocrystalline anisotropy and orbital moments", "method": {"name": "r²SCAN with spin–orbit coupling, by second variation with a local stand-in for r²SCAN's exchange–correlation kernel in the spins' response", "program": "dft", "known_error": "We haven't tested its orbital moments against measurements."}, "notes": ["Orbital moments are means over a site's atoms, within atomic spheres, in second variation, and positive where parallel to the atom's spin.", "The finest k-mesh has 686 points, with 47 empty bands and a smearing of 0.1 eV.", "The remaining notes are on the crystal's structure and ground state.", "r²SCAN puts the magnetic metals Cr, Fe and Co too low in energy beside many of their compounds, so one that has been made can seem unstable, most of all where that element is among its competing phases.", "r²SCAN can give a metal moments that are too large, or that the real one lacks, and can choose the wrong order."], "structure": {"cell": {"a": 3.952}, "sites": [["Cr", "3c", 0, 0.5, 0.5], ["Ga", "1a", 0, 0, 0], ["C", "1b", 0.5, 0.5, 0.5]], "relaxed_in": "r²SCAN", "starting_structure": "a calculated one from the Alexandria database"}, "values": {"anisotropy_constant_MJ_per_m3": null, "spin_magnetisation_T": 1.39, "orbital_moments_μB": {"spins along a": {"Cr": -0.006}}}, "ground_state": {"method": "r²SCAN", "program": "dft", "energy_above_hull_meV_per_atom": 81, "magnetic_order": "ferromagnetic"}, "notes_on_the_results": {"notes": ["Spin–orbit coupling is added to the collinear state by second variation. In r²SCAN the spin moments within atomic spheres are Cr 2.11, Ga −0.22, C −0.24 μB.", "The crystal and its order are cubic, so to second order in the coupling no direction is favoured. The fourth-order constant that is left isn't calculated. In a metal it is usually some hundredths of a MJ/m³, but can be much more where an atom has a large orbital moment."]}, "run_times": {"this_property": ["r²SCAN single point with force-theorem magnetic anisotropy (5 atoms, 686 k-points, spin-polarised): 21 s on 4 vCPUs (AMD EPYC)."]}}